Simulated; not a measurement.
{"formula": "UO3", "space_group": "Pm-3m", "property": "elastic stiffness", "method": {"name": "r²SCAN, from the stresses under strains of about 1% with the atoms relaxed, at 0 K", "program": "dft", "known_error": "In our tests of r²SCAN on semiconductors and insulators without moments, the bulk modulus was typically 6% from the measured one (167 crystals), and the shear modulus 4%, mostly too high (57)."}, "notes": ["The constants are the independent ones, in Voigt's notation.", "The first three moduli are a polycrystal's, as Hill's means of Reuss's and Voigt's bounds, and they give the sound speeds and the Debye temperature. The hydrostatic bulk modulus is a single crystal's, in the limit of zero pressure. The minimum conductivity is Cahill's estimate of what vibrations alone would carry in the same solid fully disordered, at high temperature, and isn't the crystal's.", "An elastically stable crystal can still have unstable vibrations.", "The values leave out spin–orbit coupling.", "The remaining notes are on the crystal's structure and ground state.", "A real form can lie above another if it is made at high pressure or temperature. DFT can also misrank two forms, as r²SCAN puts rutile above anatase, and hcp Co above bcc.", "Where empty 5f levels set the gap, that in r²SCAN can be far narrower than a hybrid functional's, and we haven't tested it against measurement.", "With spin–orbit coupling a gap in r²SCAN is usually too narrow, so it needn't be nearer the real one than the gap without."], "caution": "Some of these results are doubtful; see the notes after them.", "values": {"bulk_modulus_GPa": 162, "shear_modulus_GPa": 65.9, "young_modulus_GPa": 174, "poisson_ratio": 0.32, "elastically_stable": true, "elastic_constants_GPa": {"C11": 412, "C12": 36.6, "C44": 26.7}, "density_g_per_cm3": 6.69, "hydrostatic_bulk_modulus_GPa": 162, "bulk_modulus_bounds_GPa": [162, 162], "shear_modulus_bounds_GPa": [40.6, 91.2], "universal_anisotropy_index": 6.2, "bulk_over_shear_modulus": 2.46, "young_moduli_along_x_y_z_GPa": [406, 406, 406], "linear_compressibilities_along_x_y_z_per_TPa": [2.06, 2.06, 2.06], "longitudinal_sound_speed_km_per_s": 6.11, "transverse_sound_speed_km_per_s": 3.14, "mean_sound_speed_km_per_s": 3.51, "debye_temperature_K": 401, "minimum_lattice_thermal_conductivity_W_per_m_K": 1.0}, "measured": ["Measured: density 6.7 g/cm³ (δ, cubic).", "Measured: density 6.69 g/cm³ (δ, cubic)."], "structure": {"cell": {"a": 4.14}, "sites": [["U", "1a", 0, 0, 0], ["O", "3d", 0.5, 0, 0]], "relaxed_in": "r²SCAN", "starting_structure": "a measured one from the Crystallography Open Database"}, "ground_state": {"method": "r²SCAN", "program": "dft", "energy_above_hull_meV_per_atom": 19, "magnetic_order": "none"}, "notes_on_the_results": {"notes": ["The crystal is so anisotropic that its polycrystal's shear modulus, and what follows from that, is only a rough guide.", "The remaining notes are on the crystal's structure and ground state.", "The crystal lies 19 meV per atom above another structure of this formula, one from our own calculations in space group I4/mmm."]}, "run_times": {"this_property": ["r²SCAN relaxation in a fixed cell for the elastic constants, 2 runs (4 atoms, 256 k-points, 1 step): 8 s each on 4 vCPUs (AMD EPYC)."]}}